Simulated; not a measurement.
{"formula": "K4BeBi2", "space_group": "R-3m", "property": "effective masses", "method": {"name": "r²SCAN+rVV10 without spin–orbit coupling or phonons, as the bare bands' conductivity masses, averaged over each edge's carriers at 300 K", "program": "The DFT code and BoltzTraP2 26.3.1"}, "notes": ["A carrier's mass is the harmonic mean over directions.", "The distance to the next band is the least at one k-point, among the states within 0.1 eV of the edge.", "Spin–orbit coupling on its heavy atoms can change the masses markedly.", "Spin–orbit coupling splits a degenerate valence top, and can make the holes' density-of-states mass lighter.", "The remaining notes are on the crystal's structure and ground state.", "The ground state's two gaps alone don't show whether spin–orbit coupling has inverted the bands.", "Without spin–orbit coupling, the gap in r²SCAN+rVV10 of a compound of Pb, Bi or Po can be far wider than the real one, as it is in PbTe and Bi₂Te₃.", "With spin–orbit coupling a gap in r²SCAN+rVV10 is usually too narrow, unless the bands are inverted, so it needn't be nearer the real one than the gap without."], "caution": "Some of these results are doubtful; see the notes after them.", "structure": {"cell": {"a": 5.975, "c": 28.169}, "sites": [["K", "6c", 0, 0, 0.2087], ["K", "6c", 0, 0, 0.3718], ["Be", "3a", 0, 0, 0], ["Bi", "6c", 0, 0, 0.0829]], "relaxed_in": "r²SCAN+rVV10", "starting_structure": "a guess, made by putting other elements into another crystal's structure, and relaxing or resizing it with learned potentials"}, "values": {"electron_mass_mₑ": 0.24, "electron_masses_by_direction_mₑ": {"in the ab plane": 0.24, "along c": 0.23}, "electron_density_of_states_mass_mₑ": 0.23, "effective_density_of_conduction_states_at_300_K_per_cm3": 2.7e+18, "conduction_bottom_at": "Γ", "distance_to_the_next_conduction_band_eV": 1.78, "hole_mass_mₑ": 3.9, "hole_masses_by_direction_mₑ": {"in the ab plane": 2.9, "along c": 13}, "hole_density_of_states_mass_mₑ": 12, "effective_density_of_valence_states_at_300_K_per_cm3": 1e+21, "valence_top_at": "Γ", "distance_to_the_next_valence_band_eV": 0.0}, "ground_state": {"method": "r²SCAN+rVV10", "program": "dft", "energy_above_hull_meV_per_atom": 42, "magnetic_order": "none"}, "notes_on_the_results": {"notes": ["Two bands meet at the valence top, to within 5 meV.", "Spin–orbit coupling may invert these bands, which would make these masses false.", "The remaining notes are on the crystal's structure and ground state.", "Another structure of this formula, one built by analogy with a form of K₄ZnBi₂, in space group C222_1, lies 5 meV per atom below the crystal."], "on_the_method": {"known_error": "We have no test on bands as narrow as its holes', whose masses depend strongly on the functional, and whose real carriers often hop as small polarons."}}, "run_times": {"this_property": ["r²SCAN+rVV10 single point with band energies, 2 runs (7 atoms, 108 k-points): 13 s (bands at 34 k-points) and 14 s (bands at 28 k-points) on 4 vCPUs (Intel Xeon).", "r²SCAN+rVV10 single point with band energies, 4 runs (7 atoms, 108 k-points): from 11 s (bands at 255 k-points) to 21 s (bands at 320 k-points) on 16 vCPUs (Intel Xeon), summing to 58 s.", "BoltzTraP2, band interpolation and Boltzmann transport (7 atoms, 3 bands, 456 irreducible k-points): 16 s on 4 vCPUs (AMD EPYC).", "Together these used 18 vCPU-minutes."]}}